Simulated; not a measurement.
{"title": "A matched pair for the selective deposition of Ru: Ru(tmm)(CO)₃, with BuSH as the inhibitor, on W(110) and on SiO₂", "precursor": "Ru(tmm)(CO)₃ [tricarbonyl(trimethylenemethane)ruthenium]", "inhibitor": "BuSH [butanethiol]", "co-reactant": "H₂ [hydrogen]", "series": ["Selective deposition: Ru(tmm)(CO)₃ [tricarbonyl(trimethylenemethane)ruthenium], after BuSH [butanethiol], on two surfaces. The first is each member in turn, and the second is amorphous SiO₂ with 4.1 OH per nm²", "Selective deposition: each precursor, after BuSH [butanethiol], on two surfaces. The first is bare W(110), and the second is amorphous SiO₂ with 4.1 OH per nm²", "Selective deposition: Ru(tmm)(CO)₃ [tricarbonyl(trimethylenemethane)ruthenium], after each inhibitor, on two surfaces. The first is bare W(110), and the second is amorphous SiO₂ with 4.1 OH per nm²"], "method": "Plane-wave PAW DFT, on periodic slabs. Learned potentials quenched any glass and proposed the poses and paths, and r²SCAN+rVV10 refined the lowest, so it gives the structures, bond lengths and charges. The other functionals' energies are single points on those structures, with hybrids only where the slab has a gap. A lower pose or path may exist, and only a few sorts of first reaction were searched. On a layer those were up to three sorts at what is left of the surface, and one attack on the inhibitor.", "known_errors": "Such calculations failed our test of whether they predict a measured selectivity. A kinetic rule, which we fixed beforehand, turned their energies into a call of growth on one surface, on the other, or with no selectivity. It was right for 22 of 50 published cases (44%), where always saying “no selectivity” is right for 25. Of the 25 selective cases it got 6 and had 3 backwards, and it called 9 of the other 25 selective. Where all the functionals agreed it was right for 19 of 38. On 24 further cases it got 11, as does that same guess. This tests the slabs, the energies and that rule together, and says nothing of any one energy's accuracy. The simpler comparisons of rates that are given here weren't tested themselves, and neither they nor the methods' agreement should be read as a forecast of whether or where a film grows. Each surface is one small, ideal patch, which is taken to stay as it is. A rate is that of the most reactive site that was found, however scarce, so a face with few such sites can seem as reactive as one with many. Steps, grain boundaries, dirt, later reactions, the precursor's decomposition in the gas and the growth of nuclei are left out, so a ratio of first steps' rates isn't a film's selectivity. This method's transition states missed our check against measurements: r²SCAN+rVV10 put 18 of 19, mostly of small molecules on silicon and metals, lower against the gas than experiments do, and was off by 0.38 eV on average (76% of their mean size, or 3.7 decades in a rate at 250 °C), and rev-vdW-DF2 by 0.30 eV (59%). A second check judged r²SCAN+rVV10's mean errors by pass marks that we fixed beforehand. Its measurements are mostly of small molecules, and its desorptions mostly of weakly bound ones, near 200 K. The 55 free-energy barriers to desorption from metals were 22% off, mostly too high, which passes, but is no better than guessing one value for all (rev-vdW-DF2 was 30% off, mostly too low, and misses). Without Au and Ag r²SCAN+rVV10's error is 32%, which would miss. The 31 on bare oxides and graphite were 18% off, which passes (rev-vdW-DF2 was 29% off, and misses). The 20 prefactors of desorption were 1.5 decades off, mostly too high, which only just passes, but is no better than guessing one value for all. The 16 free-energy barriers to a first reaction on metals were 26% off, mostly too low, which misses (rev-vdW-DF2 was 26% off, mostly too low, and misses). The 14 free-energy barriers to a layer's decomposition on metals were 51% off, mostly too high, which misses, and is no better than guessing one value for all (rev-vdW-DF2 was 50% off, and misses). The worst was four times too high, in a perfect layer that left its fragments no free site, and 3 more layers gave no value. The 10 chances that a precursor reacts at a collision were 4.2 decades off, too high in 8, which misses, and is no better than guessing one value for all (rev-vdW-DF2 was 4.0 decades off, too high in 8, and misses). About half of those references are our estimates from the dose that saturates a face, whereas the calculation is for its best site. The 12 chances that H₂ or CH₄ reacts at a collision with a metal were 1.6 decades off, too high in 12, which passes (rev-vdW-DF2 was 1.0 decades off, too high in 10, and passes). The 43 full layers' densities were 27% off, which misses. On metals the outcome was right for 42 of 43 molecules that react on heating, and 18 of 27 that leave whole, which misses. Another 5 of its slowest cases hadn't ended. No rate was checked for a precursor of Mo, Ru or Hf, on a native oxide, or for any precursor on a layer. The SiO₂ slab isn't in its lowest form. The values here count from the slab as it was prepared, unless they say otherwise.", "definitions": "Energies are electronic ones, in eV, with no zero-point term. A binding energy, a top and a reaction energy count from the surface and the molecule apart, and are negative where they lie lower. A reaction's top is its highest saddle, or what stands in for one, and its products may lie higher still. Its barrier is that top above the whole molecule's bound state, as it's given. No barrier was searched between that state and the gas or a path's start, so the desorption barrier is taken as the binding's size. A reaction's values are those of the site where its path was followed, and its product may lie lower at another. A table of the fastest reaction's rates takes each method's own fastest at each temperature. But on a layer each reaction's way in from the gas was followed too, and gives the top where it's the harder step. A layer's loss counts from the intact layer, with any co-reactant apart. It's that of one of the better-held molecules, so a weaker one may go sooner, and the last ones later. A method that has no value for it is given r²SCAN+rVV10's in the fates. Those and the uptakes are a freshly dosed layer's, before any co-reactant. A star marks what is bound to the surface, and ·H a molecule or ligand that has taken up a hydrogen.", "rates": {"about": "Rates are by transition-state theory, from each named method's energies on r²SCAN+rVV10's structures, with a value for each temperature. The spread is the range of the methods' logarithms. rev-vdW-DF2 and optB88-vdW are close kin, so their agreement shows little. Gases are ideal, with their translation, rigid rotation, symmetry number and spin. Calculated vibrations are r²SCAN+rVV10's harmonic ones, of the whole molecule and of the surface's light atoms that it engages. A small imaginary one counts as real, and any under 50 cm⁻¹ is raised to that. Estimated vibrations come from a rule of ours, which turns a gas's rigid motions into soft vibrations and is fitted to calculated ones, so their prefactors are only typical ones. On 919 calculated states, most of them outside that fit, it misses the free energy's thermal part by 12% on average (about 13-fold in a rate at 280 °C), and by far more with bulky ligands, so it's shifted to match a like calculated state where there is one. For a bulky precursor that is bonded or reacting on an insulator's layer, that shift instead comes from fits of ours to how tightly its structure is held, made on about 4,000 calculated states. With each face left out in turn, they miss those states' thermal part by 5% on average (about threefold in a rate at 250 °C). They're less sure in the most crowded states, and at a top that is no saddle. On a conductor's layer the same fits are used, and are less sure, since they were made on insulators. They're corrected there by half of their mean miss on the clean face, for that precursor or else for others. Every site is taken to cover 0.2 nm², to match the calculated one, to ignore its neighbours and to trap each molecule that strikes it while it's empty. Desorption follows from that by detailed balance. “At once” marks a constant over kT/h, about 10¹³ s⁻¹, where this theory fails and no spread is given. A reaction's rate is how fast an unreacted site is converted for good, if that were its only reaction. A product can fall back until its by-product leaves, or until a further step uses it up, which is assumed to take a second. Only the time that a site spends unreacted is counted, so a rate can exceed that step's. A reaction with no barrier, whose product lies below the bound molecule, is taken straight from the gas, with no wait as that molecule, so its rate is an upper limit. A layer's group that leaves as a molecule counts as lost only once it's in the gas. An H atom that splits off an arriving molecule on a metal is assumed not to return. The rate includes the wait for a molecule, so it can't exceed the collisions, and methods that all reach that limit may still differ on the barrier. Tunnelling, other conformers and a weakly bound molecule's free gliding are left out, so the spread isn't the whole error. These are single steps on an ideal face, and not rates of growth.", "celsius": [150, 250, 350], "pressures_Pa": {"precursor": 10, "inhibitor": 100, "co-reactant": 100}}, "surfaces": {"W(110)": {"is": "bare W(110)", "work_function_eV": {"r²SCAN+rVV10": 4.99}}, "SiO₂": {"is": "amorphous SiO₂ with 4.1 OH per nm²", "note": "This is one patch of 1.5 nm² of one glass, whose sites differ from each other and from other patches'. It has strained small rings, and hollows about 5 Å deep.", "its_form_here": "These are the values of another form of the surface, 0.02 eV below the prepared one in r²SCAN+rVV10, to which it relaxed once a molecule was taken off.", "slab's_band_edges_from_the_vacuum_eV": {"r²SCAN+rVV10": {"highest_filled": -7.92, "lowest_empty": -1.73}, "HSE06-D3(BJ)": {"highest_filled": -8.86, "lowest_empty": -1.55}}}}, "precursor_on_the_clean_surfaces": {"W(110)": {"cell": "1.13 nm², 64 atoms before the gas, 3×3 k-points and 540 eV", "doubts": ["Some of these results are doubtful; see the notes after them."], "whole_molecule": {"held_by": "12 bonds between its C and the face's W, 3 bonds between its Ru and the face's W, 3 bonds between its O and the face's W and 1 bond between its H and the face's W", "shortest_distances_Å": {"its C to the face's W": 2.08, "its Ru to the face's W": 2.59, "its O to the face's W": 2.01}, "its_most_stretched_bond": "Ru–C, by 74%", "bader_charge_of_the_bound_molecule_e": -3.31, "binding_energy_eV": {"r²SCAN+rVV10": -6.13, "rev-vdW-DF2": -5.33, "optB88-vdW": -4.94, "spread": "1.19 eV (19%)"}, "vibrations": "calculated", "desorption": {"log10_prefactor_per_second_at_250_C": 20.8, "log10_rate_constant_per_second": {"r²SCAN+rVV10": [-54.1, -39.7, -30.1], "rev-vdW-DF2": [-44.6, -32.0, -23.6], "optB88-vdW": [-39.9, -28.3, -20.4], "spread": [14.2, 11.4, 9.7]}}}, "fastest_reaction_by_r²SCAN+rVV10_at_250_C": {"equation": "Ru(tmm)(CO)₃ → C₇H₅O₃Ru* + H*, by C–H scission", "sort": "scission of one of its C–H bonds", "lengths_at_its_top_Å": {"C–H, parting": 1.66}, "bader_charge_of_the_gas's_atoms_at_its_end_e": -3.99, "reaction_energy_eV": {"r²SCAN+rVV10": -6.82, "rev-vdW-DF2": -5.94, "optB88-vdW": -5.52, "spread": "1.30 eV (19%)"}, "vibrations": "calculated", "log10_prefactor_per_second_at_250_C": 13.5}, "other_reactions": [{"equation": "Ru(tmm)(CO)₃ → Ru(tmm)(CO)₂* + CO*", "doubts": ["Some of these results are doubtful; see the notes after them."], "r²SCAN+rVV10": {"reaction_energy_eV": -6.37}, "notes_on_the_results": {"doubts": ["At 250 °C its product mostly falls back.", "Its reaction energy is that of a lower form of the product, to which no way was calculated."]}}, {"equation": "Ru(tmm)(CO)₃ → Ru(CO)₃* + tmm*", "doubts": ["Some of these results are doubtful; see the notes after them."], "r²SCAN+rVV10": {"reaction_energy_eV": -6.42}, "notes_on_the_results": {"doubts": ["One of its bonds parts where no saddle was located, so its saddle is that of another stage.", "Its reaction energy is that of a lower form of the product, to which no way was calculated."]}}], "notes_on_the_results": {"doubts": ["The bound molecule has a bond far longer than in the gas (Ru–C, by 74%), so it's only loosely called whole. Its binding, and the barriers that count from it, are those of a molecule that has already opened or partly come apart."]}}, "SiO₂": {"cell": "1.45 nm², 101 atoms before the gas, 1×1 k-points and 540 eV", "whole_molecule": {"held_by": "1 hydrogen bond between its O and the face's H", "shortest_distances_Å": {"its O to the face's H": 2.04}, "bader_charge_of_the_bound_molecule_e": 0.04, "binding_energy_eV": {"r²SCAN+rVV10": -0.86, "rev-vdW-DF2": -0.73, "optB88-vdW": -1.06, "HSE06-D3(BJ)": -0.93, "ωB97M-V": -0.89, "spread": "0.33 eV (38%)"}, "vibrations": "calculated", "desorption": {"log10_prefactor_per_second_at_250_C": 17.6, "log10_rate_constant_per_second": {"r²SCAN+rVV10": [8.8, 10.5, 11.6], "rev-vdW-DF2": [10.3, 11.7, 12.7], "optB88-vdW": [6.3, 8.5, 9.9], "HSE06-D3(BJ)": [7.9, 9.8, 11.0], "ωB97M-V": [8.4, 10.2, 11.4], "spread": [4.0, 3.2, 2.8]}}}, "fastest_reaction_by_r²SCAN+rVV10_at_250_C": {"equation": "O–H* + Ru(tmm)(CO)₃ → O–Ru(CO)₃(tmm·H)*", "doubts": ["Some of these results are doubtful; see the notes after them."], "sort": "addition of the face's O–H to its tmm ligand and its Ru", "lengths_at_its_top_Å": {"O–H, parting": 1.51, "H–C, forming": 1.3, "Ru–O, forming": 3.41}, "bader_charge_of_the_gas's_atoms_at_its_end_e": 0.73, "reaction_energy_eV": {"r²SCAN+rVV10": -1.23, "rev-vdW-DF2": -1.05, "optB88-vdW": -1.39, "HSE06-D3(BJ)": -1.19, "ωB97M-V": -1.33, "spread": "0.34 eV (28%)"}, "vibrations": "calculated", "log10_prefactor_per_second_at_250_C": 12.0, "notes_on_the_results": {"doubts": ["By r²SCAN+rVV10 at 250 °C its product mostly falls back, so its rate rests on the assumed further step, and would be higher if that is quicker.", "Its reaction energy is that of a lower form of the product, to which no way was calculated."]}}, "other_reactions": [{"equation": "Ru(tmm)(CO)₃ → Ru(tmm)(CO)₂* + CO", "doubts": ["Some of these results are doubtful; see the notes after them."], "r²SCAN+rVV10": {"reaction_energy_with_the_by_product_in_the_gas_eV": 0.93}, "notes_on_the_results": {"doubts": ["Its saddle is very loose, or another motion's."]}}]}}, "inhibitor_on_the_clean_surfaces": {"W(110)": {"cell": "1.13 nm², 64 atoms before the gas, 3×3 k-points and 510 eV", "whole_molecule": {"held_by": "2 bonds between its S and the face's W", "shortest_distances_Å": {"its S to the face's W": 2.42}, "bader_charge_of_the_bound_molecule_e": -0.22, "binding_energy_eV": {"r²SCAN+rVV10": -2.16, "rev-vdW-DF2": -1.87, "optB88-vdW": -1.83, "spread": "0.33 eV (15%)"}, "vibrations": "calculated", "desorption": {"log10_prefactor_per_second_at_250_C": 18.3, "log10_rate_constant_per_second": {"r²SCAN+rVV10": [-6.5, -1.8, 1.4], "rev-vdW-DF2": [-3.0, 1.1, 3.8], "optB88-vdW": [-2.5, 1.5, 4.2], "spread": [4.0, 3.3, 2.8]}}}, "fastest_reaction_by_r²SCAN+rVV10_at_250_C": {"equation": "BuSH → SBu* + H*, by S–H scission", "doubts": ["Some of these results are doubtful; see the notes after them."], "sort": "scission of its S–H bond", "bader_charge_of_the_gas's_atoms_at_its_end_e": -1.09, "vibrations": "calculated", "notes_on_the_results": {"doubts": ["No barrier was found on the path to its product, so its rate is an upper limit."]}}, "other_reactions": [{"equation": "BuSH → C₄H₉* + S* + H*, in which further bonds part too", "doubts": ["Some of these results are doubtful; see the notes after them."], "notes_on_the_results": {"doubts": ["Bonds other than its own changed too, and the energies include that.", "A path with a saddle 0.62 eV lower was passed over, for its poorer product or its other stages.", "Its reaction energy is that of a lower form of the product, to which no way was calculated."]}}]}, "SiO₂": {"cell": "1.45 nm², 101 atoms before the gas, 1×1 k-points and 540 eV", "whole_molecule": {"held_by": "2 hydrogen bonds between its S and the face's H", "shortest_distances_Å": {"its S to the face's H": 2.17}, "bader_charge_of_the_bound_molecule_e": 0.09, "binding_energy_eV": {"r²SCAN+rVV10": -0.94, "rev-vdW-DF2": -0.9, "optB88-vdW": -1.14, "HSE06-D3(BJ)": -1.03, "ωB97M-V": -0.94, "spread": "0.24 eV (26%)"}, "vibrations": "calculated", "desorption": {"log10_prefactor_per_second_at_250_C": 17.4, "log10_rate_constant_per_second": {"r²SCAN+rVV10": [7.6, 9.5, 10.8], "rev-vdW-DF2": [8.1, 9.9, 11.1], "optB88-vdW": [5.2, 7.5, 9.1], "HSE06-D3(BJ)": [6.5, 8.6, 10.0], "ωB97M-V": [7.6, 9.5, 10.8], "spread": [2.9, 2.4, 2.0]}}}, "fastest_reaction_by_r²SCAN+rVV10_at_250_C": {"equation": "OH* + BuSH → SBu* + H₂O", "sort": "condensation of its S–H with the face's O–H group", "lengths_at_its_top_Å": {"S–H, parting": 1.68, "Si–O, parting": 1.74, "H–O, forming": 1.16, "Si–S, forming": 2.47}, "desorption_barrier_of_the_by_product_eV": {"r²SCAN+rVV10": 0.2, "rev-vdW-DF2": 0.06, "optB88-vdW": 0.13, "HSE06-D3(BJ)": 0.06, "ωB97M-V": 0.17, "spread": "0.14 eV (70%)"}, "vibrations": "calculated", "log10_prefactor_per_second_at_250_C": 11.9}, "other_reactions": [{"equation": "BuSH → SBu* + H*, by S–H scission, opening one of the face's Si–O bonds", "notes_on_the_results": {"doubts": ["At 250 °C its product mostly falls back.", "A path with a saddle 0.12 eV lower was passed over, for its poorer product or its other stages."]}}]}}, "inhibitor_layers": {"W(110)": {"form": "a layer of C₄H₉S from BuSH, held by S–W bonds (BuSH → C₄H₉S* + ½ H₂)", "molecules_in_the_cell": 9, "molecules_per_nm2": 6.1, "height_Å": 8.1, "bonds_to_the_face": {"S–W": {"for_each_molecule": 2.9, "mean_Å": 2.48}}, "share_of_the_face_hidden_from_above": 0.99, "widest_opening_from_above_Å": 0.4, "widest_opening_with_one_missing_Å": 3.0, "energy_of_adding_the_first_eV": {"r²SCAN+rVV10": -2.84, "rev-vdW-DF2": -2.58, "optB88-vdW": -2.56, "spread": "0.28 eV (10%)"}, "loss_by_heat": {"equation": "C₄H₉S* → C₄H₉* + S*", "doubts": ["Some of these results are doubtful; see the notes after them."], "vibrations": "calculated and estimated", "notes_on_the_results": {"doubts": ["By r²SCAN+rVV10 at 250 °C its product mostly falls back, so its rate of crossing is an upper limit on its decomposing by this path.", "In C₄H₉S* → C₄H₉* + S* nothing was followed to the gas. Its products were reached by no joined path, and may still lie far above their lowest places. So the molecule may decompose nearly as fast as it crosses that top.", "Its reaction energy is that of a lower form of the product, to which no way was calculated.", "The layer is crowded, in that its weakest molecule gains 0.6 eV less than a lone one in r²SCAN+rVV10. Any one molecule's loss can relieve that, so a fast loss may only thin the layer."]}}, "loss_by_H₂": {"equation": "C₄H₉S* + H₂ → BuSH + H*", "doubts": ["Some of these results are doubtful; see the notes after them."], "note": "In r²SCAN+rVV10 its top is crossed far faster than this, and the rate is set by the escape of what leaves.", "reaction_energy_with_the_by_product_in_the_gas_eV": {"rev-vdW-DF2": 2.11, "optB88-vdW": 2.34}, "vibrations": "calculated", "notes_on_the_results": {"doubts": ["Its path passes through a minimum at -1.21 eV in r²SCAN+rVV10, and its rate includes the wait there, with another state's vibrations standing in for that minimum's.", "Another proposed path, which might be lower, came to nothing in DFT.", "A stretch of its way has no located saddle, and a higher one may lie there.", "This is of H₂'s binding. No bound state of the whole molecule was found.", "The layer is crowded, in that its weakest molecule gains 0.6 eV less than a lone one in r²SCAN+rVV10. Any one molecule's loss can relieve that, so a fast loss may only thin the layer."]}}}, "SiO₂": {"form": "a layer of C₄H₉S from BuSH, held by S–Si bonds, in place of some of the face's OH (BuSH + OH* → C₄H₉S* + H₂O)", "molecules_in_the_cell": 5, "molecules_per_nm2": 3.4, "height_Å": 3.5, "bonds_to_the_face": {"S–Si": {"for_each_molecule": 1.0, "mean_Å": 2.11}}, "share_of_the_face_hidden_from_above": 0.94, "widest_opening_from_above_Å": 1.6, "widest_opening_with_one_missing_Å": 2.4, "face's_protons_left_in_the_cell": {"O–H": 1}, "energy_of_adding_the_first_eV": {"r²SCAN+rVV10": 0.24, "rev-vdW-DF2": 0.19, "optB88-vdW": 0.06, "HSE06-D3(BJ)": 0.06, "ωB97M-V": 0.2, "spread": "0.18 eV (75%)"}, "notes_on_the_results": {"doubts": ["By r²SCAN+rVV10 this form wouldn't be taken up in 100 s at 100 Pa and then stay for a second, between 100 and 300 °C, so the layer may not form.", "At 200 °C, with the inhibitor at 100 Pa and what it gives off at 0.1 Pa, this layer's free energy is about 1.7 eV a cell above that of the clean face, by r²SCAN+rVV10 and a lone molecule's thermal terms. So it would fill only with more of the inhibitor, or less of that gas."]}}}, "precursor_on_a_full_layer": {"W(110)": {"note": "These take the layer as given, though r²SCAN+rVV10 doesn't show it to stay at 150 or 250 or 350 °C.", "cell": "1.48 nm², with 210 atoms in the slab and its layer, 2×2 k-points and a cutoff of 540 eV", "not_searched": ["The clean face's reaction Ru(tmm)(CO)₃ → Ru(CO)₃* + tmm* wasn't searched here."], "whole_molecule": {"held_by": "no bond or hydrogen bond, going by distances", "shortest_distances_Å": {"its O to an inhibitor's H": 2.72}, "height_of_its_Ru_above_the_undisturbed_layer's_highest_heavy_atom_Å": 3.8, "bader_charge_of_the_bound_molecule_e": -0.02, "binding_energy_eV": {"r²SCAN+rVV10": -0.33, "rev-vdW-DF2": -0.26, "optB88-vdW": -0.42, "spread": "0.16 eV (48%)"}, "vibrations": "estimated", "desorption": {"log10_rate_constant_per_second": {"r²SCAN+rVV10": ["at once", "at once", "at once"], "rev-vdW-DF2": ["at once", "at once", "at once"], "optB88-vdW": ["at once", "at once", "at once"]}}}}, "SiO₂": "It wasn't calculated, since this layer isn't shown to stay at any of these temperatures, by any of the methods."}, "precursor_on_a_layer_with_one_molecule_missing": {"W(110)": {"note": "These take the layer as given, though r²SCAN+rVV10 doesn't show it to stay at 150 or 250 or 350 °C.", "cell": "1.48 nm², with 196 atoms in the slab and its layer, 2×2 k-points and a cutoff of 540 eV", "not_searched": ["The clean face's reaction Ru(tmm)(CO)₃ → Ru(CO)₃* + tmm* wasn't searched here.", "The products of scission of its Ru–CO bond didn't keep their bonds as DFT relaxed them."], "whole_molecule": {"held_by": "no bond or hydrogen bond, going by distances", "shortest_distances_Å": {"its O to an inhibitor's C": 3.08}, "height_of_its_Ru_above_the_undisturbed_layer's_highest_heavy_atom_Å": 1.9, "bader_charge_of_the_bound_molecule_e": -0.01, "binding_energy_eV": {"r²SCAN+rVV10": -0.59, "rev-vdW-DF2": -0.47, "optB88-vdW": -0.74, "spread": "0.27 eV (46%)"}, "vibrations": "estimated", "desorption": {"log10_prefactor_per_second_at_250_C": 17.6, "log10_rate_constant_per_second": {"r²SCAN+rVV10": [11.9, 13.0, "at once"], "rev-vdW-DF2": ["at once", "at once", "at once"], "optB88-vdW": [10.1, 11.5, 12.5]}}}, "fastest_reaction_by_r²SCAN+rVV10_at_250_C": {"equation": "Ru(tmm)(CO)₃ → C₇H₅O₃Ru* + H*, by C–H scission", "doubts": ["Some of these results are doubtful; see the notes after them."], "sort": "scission of one of its C–H bonds", "lengths_at_its_top_Å": {"C–H, parting": 1.35}, "reaction_energy_eV": {"r²SCAN+rVV10": 0.06, "rev-vdW-DF2": 0.42, "optB88-vdW": 0.19, "spread": "0.36 eV"}, "vibrations": "estimated", "log10_prefactor_per_second_at_250_C": 10.4, "notes_on_the_results": {"doubts": ["By r²SCAN+rVV10 at 250 °C its H could return within a second, so its rate holds only if that H is carried off.", "The search met a form of the layer that lies 0.20 eV below the one that it was given, and its energies count from that."]}}, "notes_on_the_results": {"doubts": ["The search met a form of the layer that lies 0.20 eV below the one that it was given, and its energies count from that."]}}, "SiO₂": "It wasn't calculated, since this layer isn't shown to stay at any of these temperatures, by any of the methods."}, "comparison": {"about": "These are calculated steps on ideal slabs, and no forecast of whether or where a film grows, even where the methods agree. A rule that we built on such steps called 22 of 50 published cases of selective deposition rightly (44%), where always saying “no selectivity” gets 25. What follows comes from the same states as the rates above. The precursor's uptake is how often an empty site gains it for at least a second. Where the bound molecule stays that long, every collision is assumed to count, less any that a calculated saddle before that state turns back. Otherwise it's the collisions times the chance of its likeliest reaction that leaves its central atom there. It has a range where a product can fall back or carry that atom off, or where the whole molecule, if it ignored its neighbours, would fill most sites but leaves within a second, as the further step that uses that state up takes a second or no time. Where r²SCAN+rVV10 has a by-product leave within that second, its calculated exit is the further step, and gives no range. By our own criterion the inhibitor stays where a lone molecule takes the layer's form within 100 s at 100 Pa, and then can't return to the gas within a second. A form that loses an H to a metal, or an acidic one to a bare metallic nitride's N or a metal's adsorbed O (whose hop to the metal is assumed), stays instead unless it's over 0.2 eV uphill in free energy, with that H adsorbed or gone as H₂ at 0.1 Pa, and always where we lack the H's energy. The layer is then taken to be complete, unless heat removes one of its molecules, or takes one over the top of a scission on a metal (other than a β hydrogen's), within a second, which may only thin it, and the precursor then has no rate. Nor has it where a form that wouldn't last crosses such a top, or loses one of two fragments other than H, sooner than it returns to the gas. Otherwise, where no form stays the surface is taken to be clean, though a few molecules may still break there, and where only another form does, whose layer wasn't calculated, the precursor has no rate. A layer is full by our own cut-off on what a further molecule gains, and a missing molecule's site is as it was before the inhibitor came. Further bonds, cross-links and reactions of a molecule's leftover ligands are left out, and only a few sorts of loss were searched. A form that has given off a by-product is assumed not to return, though on a hydroxylated oxide it might, by taking a neighbouring OH's proton.", "the_inhibitor's_fate": {"W(110)": {"r²SCAN+rVV10": ["thins or decomposes", "thins or decomposes", "thins or decomposes"], "rev-vdW-DF2": ["thins or decomposes", "thins or decomposes", "thins or decomposes"], "optB88-vdW": ["thins or decomposes", "thins or decomposes", "thins or decomposes"]}, "SiO₂": {"r²SCAN+rVV10": ["reacts too slowly to stay", "reacts too slowly to stay", "reacts too slowly to stay"], "rev-vdW-DF2": ["reacts too slowly to stay", "reacts too slowly to stay", "reacts too slowly to stay"], "optB88-vdW": ["reacts too slowly to stay", "reacts too slowly to stay", "reacts too slowly to stay"], "HSE06-D3(BJ)": ["reacts too slowly to stay", "reacts too slowly to stay", "reacts too slowly to stay"], "ωB97M-V": ["reacts too slowly to stay", "reacts too slowly to stay", "reacts too slowly to stay"]}}, "log10_of_the_precursor's_uptake_on_W(110)_over_that_on_SiO₂": {"without the inhibitor": {"r²SCAN+rVV10": [7.6, 8.0, "7.0 to 9.6"], "rev-vdW-DF2": [8.5, "7.9 to 9.6", "7.5 to 11.0"], "optB88-vdW": [4.5, "4.7 to 6.4", "4.8 to 8.3"], "spread": [4.0, 3.3, 2.7]}}, "at_250_C": {"without the inhibitor": "By r²SCAN+rVV10, on W(110) the precursor binds by 6.1 eV and stays, and is assumed to be taken up at every collision, which is an upper limit, as any barrier on its way in is left out. On W(110) its bound state already has a bond far longer than in the gas, and so is partly reacted. On SiO₂ the precursor is taken up by reacting (O–H* + Ru(tmm)(CO)₃ → O–Ru(CO)₃(tmm·H)*), at about 10^-4 s⁻¹. Its calculated uptake is at least tenfold faster on W(110) by all 3 methods."}}, "run_times": {"about": "Measured hours of all the calculations that this pair draws on, most of which other records share. A card is a GPU.", "programs": ["dft", "dft", "PET-MAD-S 1.6.0", "simple-dftd3 1.7"], "r²SCAN+rVV10": {"core_hours": 1568.83}, "rev-vdW-DF2": {"core_hours": 231.9}, "optB88-vdW": {"core_hours": 244.1}, "HSE06-D3(BJ)": {"core_hours": 1.42, "card_hours": 0.14}, "ωB97M-V": {"core_hours": 5.22, "card_hours": 0.27}, "searches, and other runs": {"core_hours": 648.44, "card_hours": 0.26}}}